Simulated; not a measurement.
{"formula": "Y3HgCd3Ga2", "space_group": "P-62m", "property": "electric field gradients and quadrupole couplings", "method": {"name": "r²SCAN", "program": "dft", "known_error": "These runs use's own PAW data, which differ from the ground state's."}, "notes": ["The gradients are for atoms at rest. Vzz is the tensor's principal value of largest size. A coupling is the size of eQVzz/h, for the isotope's tabulated quadrupole moment Q (Stone, IAEA, INDC(NDS)-0833, 2021).", "Spin–orbit coupling is left out, which can move the gradients at and beside Hg. In our tests it moved some heavy elements' by next to nothing, and Bi's in Bi₂Se₃ by over half.", "We haven't compared a gradient at Hg with measurement, so the known error doesn't cover it."], "caution": "Some of these results are doubtful; see the notes after them.", "values": {"sites": {"Y": {"Vzz_1e21_V_per_m2": -4.57, "asymmetry": 0.58}, "Hg": {"Vzz_1e21_V_per_m2": -4.42, "asymmetry": 0.0, "Vzz_axis": "along c", "isotope": "201Hg", "quadrupole_coupling_size_MHz": 41.4, "highest_NQR_line_MHz": 20.7}, "Cd": {"Vzz_1e21_V_per_m2": 3.29, "asymmetry": 0.34}, "Ga": {"Vzz_1e21_V_per_m2": -6.2, "asymmetry": 0.0, "isotope": "69Ga", "quadrupole_coupling_size_MHz": 25.6, "highest_NQR_line_MHz": 12.8}}}, "structure": {"cell": {"a": 7.298, "c": 4.43}, "sites": [["Y", "3f", 0.4239, 0, 0], ["Hg", "1a", 0, 0, 0], ["Cd", "3g", 0.7442, 0, 0.5], ["Ga", "2d", "1/3", "2/3", 0.5]], "relaxed_in": "r²SCAN", "starting_structure": "a calculated one from the Open Quantum Materials Database"}, "ground_state": {"method": "r²SCAN", "program": "dft", "energy_above_hull_meV_per_atom": 0, "magnetic_order": "none"}, "notes_on_the_results": {"notes": ["At Hg, a coarser mesh of k-points changes the gradient by 5%.", "At Y, Cd and Ga, a coarser mesh of k-points may change the gradient by up to a quarter, or by 0.04 × 10²¹ V/m² where it is small."]}, "run_times": {"this_property": ["r²SCAN single point with electric field gradients (9 atoms, 2,299 k-points): 54 s on 4 vCPUs (Intel Xeon).", "r²SCAN single point with electric field gradients on a coarser k-mesh as a check (9 atoms, 1,134 k-points): 17 s on 4 vCPUs (AMD EPYC).", "Together these used 4.7 vCPU-minutes."]}}